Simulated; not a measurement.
{"fragment": "Cl", "formula": "Cl", "covered_by": "Cl*, 10 in the cell, or 8.6 a nm²", "face": "Al₃Sc(111)", "about": "Part of a network of reactions for the thermal atomic layer deposition of Al3Sc on itself. The slab was cut from the crystal at rev-vdW-DF2's lattice (a = 4.094 Å), and is 7.3 Å thick, with its lowest 50% of atoms held and Al and Sc outermost. In rev-vdW-DF2 it had the lowest surface energy of 9 endings of 5 low-index faces that aren't polar, each in its smallest cell, at chemical potentials midway between those of the film's equilibria with its two neighbouring solids. In rev-vdW-DF2's tests of this slab with Cl, CO and an adatom, a finer k-mesh than the energies' moved an energy of adsorption by up to 0.03 eV (2.3%), a wider cell (where the site was the same) by 0.04 eV (2.8%), and more held layers by 0.11 eV (7.6%), where the percentages are of those energies' mean size.", "method": "Plane-wave PAW DFT in our DFT code. rev-vdW-DF2 made the structures and vibrations, from starts that learned potentials proposed, and r²SCAN+rVV10, optB88-vdW and RPBE are single points on those structures. optB88-vdW is close kin to rev-vdW-DF2, so their agreement shows little. RPBE has no dispersion, so it binds large fragments too weakly, to the slab and to each other. A star marks what is adsorbed. Energies are electronic, with no zero-point energy unless they say so. PET-MAD ran with D3 dispersion. The slab is Al48Sc16, with its lowest 32 atoms held, in a cell of 1.16 nm² by 22.5 Å, with a dipole correction. Its k-mesh is 2×2 shifted for structures and 3×3 shifted for energies, which are extrapolated from a Gaussian smearing of 0.2 eV. Each energy had a search for lower electronic states. rev-vdW-DF2's also tested for a magnet, and the other methods have spin only where it found one. In a bond or a structure the slab's atoms are marked (s) and the layer's (l), and z is from the slab's highest atom under the layer alone. Atoms count as bonded within 1.22 times the sum of their covalent radii plus 0.1 Å, and hollows of different stacking aren't told apart. Wavenumbers are with the slab held still, so by the reduced mass the stretch of a bond to one of its atoms is too low, by up to about half where that atom is much the lighter. The layer is held still too, so the stretch of a heavy atom's bond to one of its light atoms can be several times too low. The layer's copies are spectators, and whatever the equation names is added to them. Every structure has that same count, which stay whole on the slab but are arranged anew, and its energy is taken against the layer alone, as its own search arranged it, which needn't be the lowest way. What is added can squeeze the spectators into the rest of a small cell, which can cost more than on a wide face at this coverage. Only a metal atom that is added, bare or in a complex, may bond to spectators, and not if one of its ligands is their like. Any other bond to one counts as another species, and so as another step. Whether such a layer would form, or last at a process's temperature, isn't tested here.", "the_layer_alone_in_rev-vdW-DF2": {"copies_by_their_bonds": {"Cl to 1 Al and 1 Sc": 10}}, "known_errors": ["Against 9 binding energies of H, O and small molecules on Ru, Rh and Ir, derived from measurements, the mean absolute error was 0.33 eV (29% of the mean size) in rev-vdW-DF2, 0.49 (43%) in r²SCAN+rVV10, 0.33 (29%) in optB88-vdW and 0.29 (25%) in RPBE. In rev-vdW-DF2, all of them were too strong. RPBE's error is mostly that of NH₃ and two alkanes, which it binds too weakly or not at all. In rev-vdW-DF2, 7 differences between them of over 0.2 eV (0.61 on average) were 25% off, and 100% had the right sign. So rev-vdW-DF2 missed our pass mark (0.2 eV and 25%, with differences under 50% off and 85% right in sign). Trends between faces are barely tested. No measured case had a halogen, a precursor or a large ligand, or was on Mo or a compound.", "That check is of clean faces. Among spectators only two values were checked, water's binding among O on Ru and CO's barrier to burning among O on Rh (with 0.44 of a layer, against the measured 0.5), and the mean absolute error was 0.18 eV (20% of the mean size) in rev-vdW-DF2, 0.33 (37%) in r²SCAN+rVV10, 0.18 (21%) in optB88-vdW and 0.27 (30%) in RPBE. These are too few for a pass.", "A lower arrangement may exist. A fragment that is no step's reactant has seldom had such a start.", "Of 161 random states and tops on covered faces, a search twice as long from another seed found one lower by over 0.1 eV for 29 (18%), by 1.12 eV at most, and only a higher one for 25. It found one for 1 of the 2 that had none.", "In 14 random cases with no spin in the narrower cells, VASP's r²SCAN+rVV10 gave the saddles' heights over their two ends within 0.008 eV of this program's on average (1.0% of their mean size), and 0.04 eV at worst."], "search": "The learned potential PET-MAD relaxed 64 starts, and then 32 changes to the lowest. Another learned potential relaxed the lowest again. DFT relaxed 2 of the proposed structures.", "reaction": "Cl(g) → Cl*", "its_energy_eV": {"covered": {"rev-vdW-DF2": -3.55, "r²SCAN+rVV10": -3.7, "optB88-vdW": -3.52, "RPBE": -2.7, "range": "1.00 eV, 30% of their mean size (0.18 eV without RPBE)", "signs": "agree"}, "clean": {"rev-vdW-DF2": -4.02, "r²SCAN+rVV10": -4.07, "optB88-vdW": -4.02, "RPBE": -3.52}}, "rise_from_the_clean_face_eV": {"rev-vdW-DF2": 0.47, "r²SCAN+rVV10": 0.37, "optB88-vdW": 0.5, "RPBE": 0.82, "range": "0.45 eV, 83% of their mean size (0.13 eV without RPBE)", "signs": "agree"}, "in_rev-vdW-DF2": {"bonded": "Cl to 1 Al and 1 Sc", "bonded_on_the_clean_face": "Cl to 1 Al and 1 Sc", "bonds_to_the_slab_Å": {"Cl1–Al(s)": [2.28], "Cl1–Sc(s)": [2.59]}, "bader_charge_e": -0.77, "work_function_eV": {"the_layer_alone": 5.18, "with_it": 5.19}, "wavenumbers_cm-1": "95 197 253", "to_the_nearest_spectators_Å": ["Cl1–Cl(l) 3.22", "Cl1–Cl(l) 3.22", "Cl1–Cl(l) 3.38"], "structure_Å": "Cl1 0.00 0.00 1.72; Sc(s) 1.89 -0.20 -0.04; Al(s) -0.96 -0.31 -0.32; Cl(l) -2.89 1.42 1.78; Cl(l) 2.89 1.40 1.75; Cl(l) 2.79 -1.91 1.74"}, "run_times": ["a search for a fragment's layers with the learned potential PET-MAD (80 atoms): 886 s on 16 vCPUs (AMD EPYC).", "anneals by molecular dynamics, and relaxations with a learned potential, and not DFT (74 atoms): 28 s on one shared H100.", "relaxations with a learned potential, and not DFT, 2 runs (74 to 75 atoms): 1 s each on one shared H100.", "rev-vdW-DF2 relaxation of a slab in our DFT code, 7 runs (74 to 75 atoms): 23 to 61 s each on 16 vCPUs (AMD EPYC).", "rev-vdW-DF2 single point on a slab in our DFT code, with a search for lower electronic states, 3 runs (74 to 75 atoms): 15 to 282 s each on 16 vCPUs (AMD EPYC, Intel Xeon).", "a search for a fragment's poses with the learned potential PET-MAD (65 atoms): 57 s on 16 vCPUs (AMD EPYC).", "a search for a fragment's poses among spectators with the learned potential PET-MAD (75 atoms): 291 s on 16 vCPUs (Intel Xeon).", "r²SCAN+rVV10 single point on a slab in our DFT code, with a search for lower electronic states, 2 runs (74 to 75 atoms): 64 to 82 s each on 16 vCPUs (AMD EPYC).", "optB88-vdW single point on a slab in our DFT code, with a search for lower electronic states, 2 runs (74 to 75 atoms): 40 to 55 s each on 16 vCPUs (AMD EPYC, Intel Xeon).", "RPBE single point on a slab in our DFT code, with a search for lower electronic states, 2 runs (74 to 75 atoms): 25 to 30 s each on 16 vCPUs (AMD EPYC, Intel Xeon).", "rev-vdW-DF2 force constants of an adsorbate by finite differences in our DFT code (75 atoms): 110 s on 16 vCPUs (Intel Xeon)."]}